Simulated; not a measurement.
{"formula": "SrCdGa3", "space_group": "I-4m2", "property": "relaxed structure and formation energy", "method": {"name": "r²SCAN", "program": "dft", "known_error": "On alloys and other crystals with few anions or none in our tests, it missed measured formation enthalpies by 0.05 eV per atom and volumes by 1.5% on average. Its competing phases and elements may have used any of our builds. Put on one zero, their energies agreed within 0.13 meV per atom in nine of ten, but about one magnetic run in fifty ended in another state."}, "notes": ["A learned potential took the relaxation's first steps, and DFT finished it. No distortion of lower symmetry was looked for, except any that an order of spins or orbitals brings, so the crystal may be unstable against one.", "The hull is built from a list of measured and predicted phases of these elements, in the same method. Most of those were relaxed by a learned potential and then loosely by DFT, which in a few left the potential's cell as it was.", "The states at the Fermi level are averaged over about 0.1 eV.", "A label such as Ga1 counts that element's sites, in the structure's order.", "The formation energy is relative to fcc Sr (ferromagnetic in r²SCAN, unlike the real metal; the moments lower that metal by about 8 meV per Sr atom), hcp Cd and α-Ga.", "Our list of phases has no other structure of this formula, so none was compared."], "values": {"formation_energy_eV_per_atom": -0.43, "energy_above_hull_meV_per_atom": 13, "cohesive_energy_eV_per_atom": 2.71, "band_gap_eV": 0.0, "states_at_fermi_level_per_eV_per_atom": 0.23, "unenhanced_sommerfeld_coefficient_mJ_per_K2_per_mol_of_atoms": 0.54, "density_g_per_cm3": 6.15, "volume_Å3_per_atom": 22.1, "magnetic_order": "none", "dimensions_of_bonding": 3, "is_polar": false, "nearest_neighbours_Å": {"Ga–Ga": 2.51, "Cd–Ga": 2.71, "Sr–Ga": 3.38}, "neighbours": {"Sr": "12 Ga (8 at 3.38 and 4 at 3.58 Å) and 4 Cd at 3.58 Å", "Cd": "8 Ga (4 at 2.71 and 4 at 3.14 Å) and 4 Sr at 3.58 Å [distorted cuboctahedron]", "Ga1": "4 Ga at 2.71 Å, 4 Cd at 3.14 Å and 4 Sr at 3.58 Å [distorted cuboctahedron]", "Ga2": "3 Ga (1 at 2.51 and 2 at 2.71 Å), 2 Cd at 2.71 Å and 4 Sr at 3.38 Å"}, "lowest_mixture_of_other_formulas": [{"formula": "SrGa4", "space_group": "I4/mmm", "share_of_atoms": 0.5, "formation_energy_eV_per_atom": -0.479, "structure_is_from": "the Materials Project"}, {"formula": "SrCd2Ga2", "space_group": "I4/mmm", "share_of_atoms": 0.5, "formation_energy_eV_per_atom": -0.407, "structure_is_from": "the Materials Project"}], "energy_above_that_mixture_meV_per_atom": 13}, "structure": {"cell": {"a": 4.437, "c": 11.227}, "sites": [["Sr", "2a", 0, 0, 0], ["Cd", "2c", 0, 0.5, 0.25], ["Ga", "2d", 0, 0.5, 0.75], ["Ga", "4e", 0, 0, 0.3883]], "relaxed_in": "r²SCAN", "before_relaxation": {"source": "a calculated one from the Alexandria database", "space_group": "I-4m2", "cell": {"a": 4.517, "c": 11.235}, "sites": [["Sr", "2a", 0, 0, 0], ["Cd", "2c", 0, 0.5, 0.25], ["Ga", "2d", 0, 0.5, 0.75], ["Ga", "4e", 0, 0, 0.388]]}}, "notes_on_the_results": {"notes": ["The relaxed crystal is itself among the listed phases, one from Alexandria.", "No moments survive from a start with parallel spins."]}, "run_times": {"relaxation_and_ground_state": ["The learned potential PET-MAD, first guess at the structure, which DFT may not use (5 atoms): 11 s on 4 vCPUs (Intel Xeon).", "r²SCAN single point, 4 runs (5 atoms): from 6 s (75 k-points, spin-polarised) to 12 s (864 k-points) on 4 vCPUs (Intel Xeon), summing to 35 s.", "r²SCAN relaxation, 2 runs (5 atoms): 11 s (400 k-points, 6 steps) and 20 s (864 k-points, 5 steps) on 4 vCPUs (Intel Xeon 6975P-C).", "r²SCAN single point with band energies (5 atoms, 400 k-points, bands at 184 k-points): 25 s on 4 vCPUs (AMD EPYC).", "Together these used 6.8 vCPU-minutes."]}}